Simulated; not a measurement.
{"material": "AlN with Mg on 25% of the cation sites and Hf on 25% of the cation sites, with the dopants in quasi-random arrangement 3, stress-free", "series": ["AlN with 12 Mg on cation sites and 12 Hf on cation sites, in a cell of 48 formula units, stress-free: the dopants' arrangement changes", "AlN with n Mg on cation sites and n Hf on cation sites, in a cell of 48 formula units, with the dopants in quasi-random arrangement 3, stress-free: the number n changes"], "method": "Plane-wave PAW DFT in our DFT code, with static nuclei, in a neutral periodic cell of 48 formula units, Al24Mg12Hf12N48. Structures were searched with the learned potential PET-MAD, which also proposed the steps, and relaxed on r²SCAN+rVV10's forces at the k-point (¼, ¼, ¼). Values in r²SCAN, PBEsol and LDA are each relaxed again in that functional, on its own lattice, and HSE06's are single points on the r²SCAN+rVV10 structures. Energies, gaps and charges are taken on four k-points that include Γ, after a search for lower electronic states, which also tries spin in the main method, and in the others if the gap is narrow. A gap is between the last filled and the first empty level there, a defect's included. The smooth cutoff is centred at 570 eV, or 510 eV in HSE06. The cell's size and c/a are free, and it keeps its hexagonal shape. The cations are in one fixed quasi-random arrangement. Coordinations are Hoppe's effective ones, with their weighted bond lengths. The dopants' and vacancies' sites aren't searched again in the reversed state, so it can differ in energy. Uniform reversal is a climbing elastic band on which the columns of atoms along c are held in step. The atoms are otherwise free. A barrier is its top over the starting state. That top wasn't tested for a second unstable direction, so a lower way may lie beside it. The polarisation is half the charge that a reversal moves along c, by Berry phases. Those phases, and the images' and the reversed state's energies, are at (¼, ¼, ¼). The steepest slope is the field along c at which the band's own path would run downhill throughout. Nothing is relaxed in a field, so it only estimates the intrinsic coercive field. Real films switch by nuclei and moving walls, at lower fields. The free path holds no atoms, and its barrier depends on the cell's size. It was searched with PET-MAD, on which its way between the saddles rests. The other methods have only the saddle that is highest in the main one.", "known_errors": ["The checks against measurements give mean differences, for r²SCAN+rVV10 unless another method is named. Our marks were set beforehand. A value's is in brackets, and changes between compositions or stresses have to be within 50% of their size, with 80% going the right way.", "The polarisation, against the remanent one of AlScN, AlBN, AlYN, AlGdN, GaScN and ZnMgO films: 7% off on 15 values (mark 10%); the changes are 37% off; 6 of 6 go the right way. This met our marks.", "The steepest slope of a uniform reversal's energy against its polarisation, in stress-free cells, against alloy films' coercive fields: 4.0 times as large on 9 values (mark 50%). This missed our marks. In clamped AlScN it's 6 times. Films switch by nuclei and moving walls.", "That slope's relative changes, against those of coercive fields: the changes are 39% off; 12 of 14 go the right way. This met our marks.", "Barriers have no measured values. Other dopants weren't checked, nor the effects of vacancies.", "VASP's r²SCAN+rVV10 differs by 1% on 6 barriers (of 228 meV per formula unit on average).", "In undoped crystals, on 24 barriers (of 409 meV per formula unit on average), the differences from the RPA are 3% for r²SCAN+rVV10, 4% for r²SCAN, 8% for PBEsol, 4% for LDA and 2% for HSE06.", "The free path is searched twice, the second time harder, and the lower sound one is kept. ", "Our DFT code warns that the Berry phases' mesh is coarse, but 2×2×4 k-points changed 7 polarisations by 0.2% at most.", "Another quasi-random arrangement of the dopants changed 12 uniform barriers by 4% on average, and 19 meV per formula unit at most."], "starting_state": {"r²SCAN+rVV10": {"a_A": 3.314, "c_A": 5.014, "c_over_a": 1.513, "mean_u": 0.3988, "least_and_most_buckling_of_a_column_A": [0.34, 0.63], "volume_per_cation_site_A3": 23.84, "by_element": {"Al": {"bond_A": 1.907, "bader_charge_e": 2.49}, "Mg": {"bond_A": 2.079, "bader_charge_e": 1.7}, "Hf": {"coordination": 4.0, "bond_A": 2.049, "bader_charge_e": 2.32}, "N": {"coordination": 3.8, "bond_A": 1.97, "bader_charge_e": -2.25}}}, "gap_eV": {"r²SCAN+rVV10": 2.35, "HSE06": 3.1}}, "uniform_reversal": {"by the layered hexagonal structure": {"motion": "Each buckled layer flattens, and buckles the other way.", "barrier_meV_per_formula_unit": {"r²SCAN+rVV10": 46.2, "r²SCAN": 54.3, "PBEsol": 27.8, "LDA": 23.0, "HSE06": 46.7}, "polarisation_uC_per_cm2": {"r²SCAN+rVV10": 96.3, "r²SCAN": 98.5, "PBEsol": 91.1, "LDA": 89.1}, "steepest_slope_as_a_field_there_and_back_MV_per_cm": {"r²SCAN+rVV10": [8.0, 4.5], "r²SCAN": [8.9, 5.3], "PBEsol": [5.6, 2.8], "LDA": [5.0, 3.5]}, "reversed_state's_energy_meV_per_formula_unit": {"r²SCAN+rVV10": 9.7, "r²SCAN": 11.0, "PBEsol": 8.8, "LDA": 6.4}, "r²SCAN+rVV10": {"anions'_mean_travel_against_the_cations_A": 0.954, "effective_charge_of_an_anion_over_that_travel_e": -3.0, "images": {"charge_switched_uC_per_cm2": [0.0, 7.1, 15.8, 27.3, 42.8, 63.1, 85.0, 114.5, 138.4, 157.5, 172.3, 183.6, 192.6], "energy_meV_per_formula_unit": [0.0, 3.8, 13.3, 26.6, 39.7, 45.7, 41.1, 35.5, 35.1, 28.6, 19.3, 12.3, 9.7], "largest_force_left_eV_per_A": 0.06}}, "top": {"r²SCAN+rVV10": {"a_A": 3.44, "c_A": 4.477, "c_over_a": 1.302, "mean_u": 0.4629, "least_and_most_buckling_of_a_column_A": [0.11, 0.2], "volume_per_cation_site_A3": 22.94, "by_element": {"Al": {"coordination": 4.1, "bond_A": 1.946, "bader_charge_e": 2.5}, "Mg": {"coordination": 4.3, "bond_A": 2.097, "bader_charge_e": 1.7}, "Hf": {"coordination": 4.5, "bond_A": 2.08, "bader_charge_e": 2.33}, "N": {"coordination": 4.1, "bond_A": 2.008, "bader_charge_e": -2.26}}}, "gap_eV": {"r²SCAN+rVV10": 1.63, "HSE06": 2.34}}}}, "lowest_free_path_found": {"search": "PET-MAD relaxed 10 paths, towards 1 reversed state. The one that was kept, by its r²SCAN+rVV10 top, began as the route by the layered hexagonal structure, taken as a moving front. It has 2 high summits in PET-MAD, of which r²SCAN+rVV10 refined 2.", "barrier_meV_per_formula_unit": {"r²SCAN+rVV10": 33.7, "r²SCAN": 42.8, "HSE06": 34.6}, "r²SCAN+rVV10": {"barrier_eV_per_cell": 1.62, "barrier_over_the_lowest_uniform_one": 0.73, "columns_at_the_top": {"under a fifth of the way": 0, "on their way": 24, "over four fifths of the way": 0}}, "top": {"r²SCAN+rVV10": {"a_A": 3.467, "c_A": 4.374, "c_over_a": 1.262, "mean_u": 0.5076, "least_and_most_buckling_of_a_column_A": [-0.17, 0.08], "volume_per_cation_site_A3": 22.76, "by_element": {"Al": {"coordination": 4.2, "bond_A": 1.96, "bader_charge_e": 2.51}, "Mg": {"coordination": 4.7, "bond_A": 2.121, "bader_charge_e": 1.71}, "Hf": {"coordination": 4.7, "bond_A": 2.092, "bader_charge_e": 2.34}, "N": {"coordination": 4.3, "bond_A": 2.026, "bader_charge_e": -2.26}}}, "gap_eV": {"r²SCAN+rVV10": 1.45, "HSE06": 2.15}}}, "changes": {"from": "AlN with Mg on 25% of the cation sites and Hf on 25% of the cation sites, stress-free", "the barrier to uniform reversal by the layered hexagonal structure, in meV per formula unit": {"r²SCAN+rVV10": 8.9, "r²SCAN": 8.7, "PBEsol": 8.2, "HSE06": 8.7, "methods_agree_on_the_sign": "yes"}, "the barrier on the lowest free path found, in meV per formula unit": {"methods_agree_on_the_sign": "yes among these, but there is no value in PBEsol and LDA", "note": "The other case's record lists a doubt on this."}, "the polarisation that reverses by the layered hexagonal structure, in μC/cm²": {"r²SCAN+rVV10": -4.8, "r²SCAN": -4.1, "PBEsol": -6.9, "LDA": -7.7, "methods_agree_on_the_sign": "yes"}}, "r²SCAN+rVV10_structure_at_the_top_by_the_layered_hexagonal_structure": {"cell_A": [[10.319, 0.0, 0.0], [0.0, 11.916, 0.0], [0.0, 0.0, 8.955]], "fractional_positions": {"Al": "0.0001 0.9981 0.0072; 0.1672 0.2434 0.0039; 0.1755 0.4086 0.2480; 0.9979 0.9973 0.4619; 0.1688 0.2452 0.4633; 0.1705 0.9190 0.7449; 0.3258 0.0046 0.9937; 0.3382 0.1694 0.2368; 0.4998 0.2472 0.4879; 0.3350 0.1606 0.7315; 0.4935 0.4135 0.7276; 0.3319 0.4957 0.9876; 0.5058 0.9289 0.2402; 0.3363 0.4985 0.4811; 0.3326 0.6675 0.7337; 0.4985 0.9301 0.7271; 0.8339 0.2374 0.9883; 0.6693 0.0022 0.4899; 0.8281 0.2391 0.4818; 0.6624 0.1646 0.7268; 0.8316 0.4026 0.7352; 0.8414 0.7636 0.9632; 0.8295 0.9258 0.2370; 0.6682 0.6782 0.7365", "Mg": "0.0007 0.1640 0.2379; 0.1627 0.7561 0.9695; 0.1646 0.9193 0.2218; 0.0008 0.4960 0.4933; 0.1648 0.7537 0.4985; 0.9994 0.6711 0.7317; 0.4922 0.4106 0.2408; 0.4967 0.7557 0.4956; 0.6720 0.9995 0.9771; 0.6621 0.1564 0.2401; 0.8373 0.7631 0.5086; 0.8341 0.9241 0.7316", "Hf": "0.0034 0.1591 0.7241; 0.1776 0.4059 0.7145; 0.0067 0.4939 0.9709; 0.9990 0.6682 0.2419; 0.4985 0.2451 0.9818; 0.3288 0.0013 0.4719; 0.4911 0.7623 0.9667; 0.3300 0.6657 0.2377; 0.8369 0.4059 0.2362; 0.6630 0.5026 0.9763; 0.6692 0.6837 0.2359; 0.6640 0.5000 0.4915", "N": "0.9903 0.9981 0.2240; 0.1789 0.2515 0.2236; 0.9993 0.1727 0.4707; 0.1803 0.4089 0.4690; 0.0155 0.9962 0.7015; 0.1810 0.2377 0.7023; 0.0033 0.1702 0.9658; 0.1832 0.4035 0.9597; 0.0151 0.4842 0.2101; 0.1660 0.7479 0.2081; 0.9956 0.6626 0.4639; 0.1596 0.9225 0.4624; 0.9943 0.4761 0.7252; 0.1829 0.7570 0.7282; 0.9873 0.6595 0.9663; 0.1661 0.9336 0.9671; 0.3463 0.0110 0.2180; 0.4927 0.2456 0.2126; 0.3355 0.1766 0.4644; 0.4934 0.4111 0.4798; 0.3329 0.0039 0.7124; 0.4926 0.2509 0.7165; 0.3208 0.1628 0.9624; 0.4908 0.4203 0.9532; 0.3233 0.4929 0.2136; 0.4957 0.7681 0.2094; 0.3364 0.6543 0.4665; 0.5065 0.9235 0.4704; 0.3435 0.5047 0.7131; 0.5011 0.7513 0.7259; 0.3370 0.6522 0.9643; 0.4819 0.9301 0.9548; 0.6652 0.9894 0.2189; 0.8295 0.2441 0.2128; 0.6618 0.1698 0.4790; 0.8275 0.4025 0.4683; 0.6543 0.0082 0.7101; 0.8226 0.2479 0.7135; 0.6733 0.1741 0.9507; 0.8300 0.4037 0.9660; 0.6669 0.5047 0.2148; 0.8358 0.7637 0.1968; 0.6669 0.6679 0.4653; 0.8311 0.9315 0.4619; 0.6679 0.4979 0.7247; 0.8222 0.7491 0.7352; 0.6695 0.6749 0.9686; 0.8491 0.9197 0.9687"}}, "run_times": ["one route's r²SCAN+rVV10 relaxations and elastic bands in our DFT code, with starts and steps from PET-MAD (96 atoms): 1,033 s on 8 vCPUs (Intel Xeon 6975P-C).", "a search for paths with PET-MAD, and its r²SCAN+rVV10 saddles in our DFT code, 2 runs (96 atoms): 3,120 to 4,745 s each on 16 vCPUs (AMD EPYC 9755, Intel Xeon 6975P-C).", "r²SCAN+rVV10 single points in our DFT code, with a search for lower electronic states and Bader charges (96 atoms): 1,360 s on 8 vCPUs (AMD EPYC 9755).", "the phases, bands and saddle relaxed again in r²SCAN, in our DFT code, with steps from PET-MAD (96 atoms): 855 s on 8 vCPUs (AMD EPYC 9755).", "r²SCAN single points in our DFT code, with a search for lower electronic states (96 atoms): 493 s on 8 vCPUs (AMD EPYC 9755).", "the phases, bands and saddle relaxed again in PBEsol, in our DFT code, with steps from PET-MAD (96 atoms): 586 s on 8 vCPUs (AMD EPYC 9755).", "PBEsol single points in our DFT code, with a search for lower electronic states (96 atoms): 478 s on 8 vCPUs (AMD EPYC 9755).", "the phases, bands and saddle relaxed again in LDA, in our DFT code, with steps from PET-MAD (96 atoms): 820 s on 8 vCPUs (AMD EPYC 9755).", "LDA single points in our DFT code, with a search for lower electronic states (96 atoms): 353 s on 8 vCPUs (AMD EPYC 9755).", "HSE06 single points in our DFT code, with a search for lower electronic states (96 atoms): 123 s on one H100.", "r²SCAN+rVV10 single points in our DFT code, with a search for lower electronic states and Berry phases (96 atoms): 652 s on 8 vCPUs (AMD EPYC 9755).", "r²SCAN single points in our DFT code, with a search for lower electronic states and Berry phases (96 atoms): 763 s on 8 vCPUs (AMD EPYC 9755).", "PBEsol single points in our DFT code, with a search for lower electronic states and Berry phases (96 atoms): 161 s on 8 vCPUs (AMD EPYC 9755).", "LDA single points in our DFT code, with a search for lower electronic states and Berry phases (96 atoms): 178 s on 8 vCPUs (AMD EPYC 9755)."]}